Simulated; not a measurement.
{"formula": "LiCrGe2O6", "space_group": "P2_1/c", "property": "relaxed structure and ground state", "method": {"name": "r²SCAN+D4", "program": "dft", "in_general": "The crystal is relaxed with density functional theory in a plane-wave PAW code, using r²SCAN+D4, with spin. That is r²SCAN, a meta-GGA functional, with the D4 correction for dispersion forces. DFT starts from a learned potential's guess (PET-MAD or PET-OMat) where that lies near the starting structure, and from the starting structure too where the guess goes far. A few collinear magnetic orders are tried wherever a moment survives, and the relaxation keeps the starting symmetry unless such an order lowers it. All this is at 0 K, for perfectly ordered crystals, without zero-point energy, spin–orbit coupling or a Hubbard U. D4 adds an attraction between pairs of atoms, whose strength goes by their elements, their numbers of neighbours and their estimated charges, and a term for triples. For many elements the pairs' strength can change abruptly with the number of neighbours, which put steps of up to 40 meV per atom in the energies of their measured crystals as we scaled the cells. Such steps turned up with Be, Na, Mg, K, Ca, Cr, Mn, Fe, Co, Ni, Rb, Sr, Tc, Ru, Pd, In, Sn, Cs, Ba, Eu, Re, Os, Tl and Pb, though seldom with some of them. Smaller ones, of up to about 7 meV per atom, also turned up with some of the other elements, most often Mo and W."}, "notes": ["The dispersion term of r²SCAN+D4 can change abruptly with an atom's number of neighbours. As we scaled measured crystals' cells, this put steps of up to 41 meV per atom in the energies of some with Cr. We didn't check this crystal or its elements' references for such a step. One could make its cell and energy wrong."], "caution": "Some of these results are doubtful; see the notes after them.", "values": {"volume_Å3_per_atom": 10.71, "density_g_per_cm3": 4.65, "formation_energy_eV_per_atom": -2.104, "band_gap_eV": 3.1, "least_direct_gap_eV": 3.1, "magnetic_order": "antiferromagnetic", "net_spin_moment_μB_per_formula_unit": 0.0, "largest_atomic_spin_moment_μB": 2.36}, "structure": {"cell": {"a": 9.515, "b": 8.694, "c": 5.315, "beta": 103.02}, "sites": [["Li", "4e", 0.2428, 0.0107, 0.4589], ["Cr", "4e", 0.2484, 0.6601, 0.4575], ["Ge", "4e", 0.0554, 0.1584, 0.8276], ["Ge", "4e", 0.4527, 0.1553, 0.2292], ["O", "4e", 0.1136, 0.1848, 0.1642], ["O", "4e", 0.133, 0.5054, 0.2407], ["O", "4e", 0.1353, 0.6674, 0.738], ["O", "4e", 0.3575, 0.6658, 0.1797], ["O", "4e", 0.3816, 0.2061, 0.4966], ["O", "4e", 0.3852, 0.5267, 0.6686]], "relaxed_in": "r²SCAN+D4", "starting_structure": "a measured one from the Crystallography Open Database", "before_relaxation": {"space_group": "P2_1/c", "cell": {"a": 9.52, "b": 8.719, "c": 5.341, "beta": 103.15}, "sites": [["Li", "4e", 0.2429, 0.0141, 0.4639], ["Cr", "4e", 0.2487, 0.6599, 0.4614], ["Ge", "4e", 0.0542, 0.1584, 0.8246], ["Ge", "4e", 0.4532, 0.1556, 0.2266], ["O", "4e", 0.1129, 0.1891, 0.1577], ["O", "4e", 0.1308, 0.5072, 0.2447], ["O", "4e", 0.1359, 0.6679, 0.7409], ["O", "4e", 0.3573, 0.6675, 0.1841], ["O", "4e", 0.3824, 0.2094, 0.4903], ["O", "4e", 0.3858, 0.5259, 0.6688]]}}, "measured": ["Measured at 295 K: a = 9.520 Å, b = 8.719 Å, c = 5.341 Å and β = 103.15° (Redhammer et al., Acta Crystallographica C, 2008; COD 2016855). The relaxed volume is 0.8% smaller. In the measured cell, the relaxed fractional coordinates put every atom within 0.05 Å of its measured place."], "notes_on_the_results": {"notes": ["Relaxed LiCrGe₂O₆: space group P2_1/c, 40 atoms in the primitive cell, 10.71 Å³ per atom, 4.65 g/cm³", "Neighbours: Li has 6 O at 2.02 to 2.32 Å [LiO₆ octahedron, uneven bonds, angles 74 to 114°]. Cr has 6 O at 1.91 to 2.05 Å [CrO₆ octahedron, angles 81 to 98°]. Ge1 and Ge2 have 4 O at 1.71 to 1.77 Å [GeO₄ tetrahedron, angles 101 to 118°]. O1 and O5 have 2 Ge at 1.75 to 1.77 Å (122 to 126° apart) and 1 Li at 2.13 to 2.32 Å. O2 has 1 Ge at 1.71 Å, 1 Cr at 1.94 Å and 1 Li at 2.02 Å. O3 and O4 have 1 Ge at 1.76 to 1.77 Å, 2 Cr at 1.99 to 2.05 Å and 1 Li at 2.07 to 2.08 Å. O6 has 1 Ge at 1.71 Å, 1 Cr at 1.91 Å (Ge–O–Cr 148°) and 1 Li at 2.29 Å. The shortest Li–Ge distance is 2.86 Å, Li–Cr 3.03 Å, Cr–Cr 3.08 Å, Ge–Ge 3.10 Å and Cr–Ge 3.22 Å.", "Formation energy: −2.104 eV per atom, from bcc Li (space group Im-3m), antiferromagnetic bcc Cr (space group Im-3m), Ge (space group Fd-3m) and O₂ molecules.", "Magnetism: undecided, since the lowest states are too close to rank with confidence. One has a net moment of 3.0 μB per formula unit, and the results here are for another, which is antiferromagnetic, with no net moment. Spins are opposed in all of the Cr–Cr pairs at 3.08 Å. The spins form alternating (1 0 −1) layers, 2.5 Å apart. The moments within atomic spheres, whose radii are about 0.4 of each atom's shortest bond and so grow with it, are Cr ±2.36 μB.", "This is the lowest state found from 15 collinear starts. On the structure relaxed from parallel spins, rougher runs with fewer k-points give the states these energies in meV per Cr, by the share of Cr–Cr pairs that are opposed: none at 3.09 Å, none at 5.46 Å and all at 5.58 Å, −0.5; none at 3.09 Å, all at 5.46 Å and all at 5.58 Å, −0.1; half at 3.09 Å, none at 5.46 Å and all at 5.58 Å, −0.1; parallel, 0; this order (all at 3.09 Å, all at 5.46 Å and all at 5.58 Å), +0.3. With each relaxed and with the full k-points, this state lies 0.4 meV per Cr below parallel spins. The order that is lowest in the list has no final run to set against this one, so the pattern of the opposed spins is in doubt. The gap depends on the order: in r²SCAN+D4 and on the same k-points, the other state, with a net moment of 3.0 μB per formula unit, has a gap that is 0.35 eV narrower. The list leaves out further states, from 0.0 up.", "Band gap (r²SCAN+D4): 3.10 eV, direct, at the zone-boundary point k = (0.5, 0, −0.5). Here k is in the reciprocal axes of the conventional cell."], "on_the_method": {"caveats": ["The order that is lowest in the list has no final run to set against this one, so the pattern of the opposed spins is in doubt."]}}, "run_times": {"this_calculation": ["r²SCAN+D4 single point, 20 runs (spin-polarised): from 9 s (40 atoms, 16 k-points, light settings) to 3.0 min (40 atoms, 96 k-points) on 16 vCPUs, summing to 9.3 min.", "r²SCAN+D4 single point (40 atoms, 16 k-points, light settings): 16 s on 4 vCPUs (Intel Xeon).", "r²SCAN+D4 relaxation, 2 runs (40 atoms, 24 k-points, spin-polarised): 23 s (6 steps) and 67 s (5 steps) on 16 vCPUs (AMD EPYC).", "r²SCAN+D4 single point with band energies, 2 runs (40 atoms, 96 k-points, spin-polarised): 1.7 min (bands at 41 k-points) and 3.4 min (bands at 66 k-points) on 16 vCPUs.", "Together these used 4.3 vCPU-hours."]}}